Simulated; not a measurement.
{"formula": "Yb3P6O6N8", "space_group": "P-3", "property": "refractive index and optical absorption", "method": {"name": "r²SCAN by independent particles, moved to HSE06's gap, without excitons, local fields, phonons or spin–orbit coupling", "program": "dft", "known_error": "We have no test on compounds of ytterbium, and in our tests on 54 other crystals with direct gaps over 1.2 eV, it missed the refractive index measured below the gap by 3% on average."}, "notes": ["The onsets share the error of HSE06's gap. In our tests on two compounds of divalent ytterbium, HSE06's gap without spin–orbit coupling was 0.3 and 0.85 eV narrower than the measured one.", "HSE06 puts ytterbium's filled 4f levels too high, so a gap that starts from them is too narrow, and far too narrow with the coupling.", "The remaining notes are on the crystal's structure and ground state.", "r²SCAN binds trivalent Yb too weakly, by about 0.6 eV for each Yb atom beyond its usual error, and divalent YbCl₂ by 0.4, in our tests against measurement.", "r²SCAN puts ytterbium's filled 4f states too high, so the real gap may be much wider than r²SCAN's.", "The ground state's two gaps alone don't show whether spin–orbit coupling has inverted the bands.", "With spin–orbit coupling a gap in r²SCAN is usually too narrow, unless the bands are inverted, so it needn't be nearer the real one than the gap without."], "caution": "Some of these results are doubtful; see the notes after them.", "structure": {"cell": {"a": 7.231, "c": 5.826}, "sites": [["Yb", "1a", 0, 0, 0], ["Yb", "2d", "1/3", "2/3", 0.1217], ["P", "6g", 0.1777, 0.3968, 0.6164], ["O", "6g", 0.0744, 0.3625, 0.8527], ["N", "2d", "1/3", "2/3", 0.5847], ["N", "6g", 0.0331, 0.333, 0.3883]], "relaxed_in": "r²SCAN", "starting_structure": "a guess, made by putting other elements into another crystal's structure, and relaxing or resizing it with learned potentials"}, "values": {"refractive_index_at_long_wavelengths": 1.91, "electronic_permittivity": 3.63, "refractive_index_at_589_nm": 1.94, "refractive_index_at_589_nm_by_polarisation": {"across c": 1.93, "along c": 1.96}, "birefringence_at_long_wavelengths": 0.032, "birefringence_at_589_nm": 0.038, "abbe_number": 34, "onset_of_direct_absorption_at_1_per_μm_eV": 3.57, "onset_above_band_gap_eV": 0.42, "onset_of_direct_absorption_at_10_per_μm_eV": 4.75, "direct_absorption_at_589_nm_per_μm": 0, "efficiency_of_an_ideal_solar_cell_0.5_μm_thick_by_direct_absorption_percent": 1.2}, "ground_state": {"method": "r²SCAN", "program": "dft", "energy_above_hull_meV_per_atom": 20, "magnetic_order": "none"}, "notes_on_the_results": {"notes": ["The shift to HSE06's gap, of 2.50 eV, is probably set by d or f levels. It would then be false for the other transitions, and this spectrum far from the real one.", "Every transition is moved up by 2.50 eV, which makes the least direct gap 3.17 eV, as in HSE06. That is also its band gap, to within 0.02 eV.", "The transition across r²SCAN's least direct gap, at Γ, is forbidden or nearly so: its Kane energy 2|p|²/m is under 0.01 eV. No transition at that point up to 3.0 eV higher has a mean Kane energy of 1 eV.", "Direct absorption that is under 1 per μm, but can still matter in a thick piece, begins at the least direct gap of 3.17 eV.", "The polarisations' onsets lie close together: their spread, from where one reaches 1 per μm to where all do, is 0.04 eV.", "Up to 10 eV, the mean ε₂, smoothed by 0.1 eV, has peaks of 0.73 at 3.9 eV and 1.3 at 5.0 eV.", "Sunlight (AM1.5G) offers 1.2 mA/cm² above the band gap of 3.15 eV, of which a film 500 nm thick on a mirror, with no reflection at its front, absorbs 0.4. With only the radiative loss of a perfect absorber with that gap, a film's efficiency would be 1.2%. That is as uncertain as the absorption near the edge.", "The shift exceeds the gap that it corrects, so the strength of the absorption near the edge is uncertain. r²SCAN misplaces the f levels of Yb, so the transitions from or to them are unreliable.", "Spin–orbit coupling, which is left out, narrows the least direct gap by 0.66 eV, and may move the onsets by as much. The Abbe number would be lower, with the edge so near to blue light. A solar cell's efficiency could be far from this one."]}, "run_times": {"this_property": ["HSE06 single point with band energies (23 atoms, 80 k-points, bands at 3 k-points): 1.9 min on 16 vCPUs (AMD EPYC).", "r²SCAN single point with independent-particle optics (23 atoms, 150 k-points, 165 bands, k·p interpolation between the k-points): 44 s on 16 vCPUs (Intel Xeon).", "r²SCAN single point with independent-particle optics (23 atoms, 150 k-points, 1 k-point for the optics, 44 empty bands): 9 s on 16 vCPUs (AMD EPYC).", "Together these used 45 vCPU-minutes."]}}